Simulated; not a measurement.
{"formula": "GaOF", "space_group": "P4_12_12", "property": "infrared spectrum", "method": {"name": "r²SCAN, from the harmonic vibrations at Γ and the Born charges", "program": "dft", "known_error": "In our tests of r²SCAN on 200 measured infrared and Raman lines of 41 crystals, half of the frequencies were within 1.6% and nine in ten within 7%, soft ones worst, but no intensity was compared with a measurement."}, "notes": ["By symmetry, the optical modes are 3A1 + 6B1 + 3B2, seen in Raman spectra alone; 5A2, seen in infrared spectra alone; and 8E, seen in both Raman and infrared spectra.", "Only a few kinds of bond are examined in naming a mode's motion, so it may also stretch others.", "The lines are at their harmonic, transverse frequencies. Stability away from Γ wasn't calculated. Intensities are areas, averaged over directions and for a mole of the formula as it's written. A relative one has the largest as 100, and is null where symmetry forbids the line. Brackets give the direction of the field that is absorbed. Only the main shares of the kinetic energy are given.", "The remaining notes are on the crystal's structure and ground state.", "The gap in r²SCAN is typically 20 to 30% too narrow, by our tests."], "values": {"infrared_active_lines": 13, "strongest_line_cm-1": 757, "its_intensity_km_per_mol": 261, "total_intensity_km_per_mol": 1257, "highest_polar_longitudinal_frequency_cm-1": 818, "lines": [{"frequency_cm-1": 83, "symmetry": "B1", "relative_intensity": null, "raman_active": true, "kinetic_energy": "F 55%, O 23%, Ga 22%"}, {"frequency_cm-1": 123, "symmetry": "B1", "relative_intensity": null, "raman_active": true, "kinetic_energy": "Ga 72%, F 22%"}, {"frequency_cm-1": 175, "symmetry": "A2 (∥ c)", "relative_intensity": 0, "raman_active": false, "kinetic_energy": "Ga 84%"}, {"frequency_cm-1": 184, "symmetry": "E (⊥ c)", "relative_intensity": 3, "raman_active": true, "kinetic_energy": "F 84%"}, {"frequency_cm-1": 186, "symmetry": "B1", "relative_intensity": null, "raman_active": true, "kinetic_energy": "Ga 81%"}, {"frequency_cm-1": 186, "symmetry": "A1", "relative_intensity": null, "raman_active": true, "kinetic_energy": "Ga 95%"}, {"frequency_cm-1": 204, "symmetry": "A2 (∥ c)", "relative_intensity": 6, "raman_active": false, "kinetic_energy": "F 77%"}, {"frequency_cm-1": 240, "symmetry": "B1", "relative_intensity": null, "raman_active": true, "kinetic_energy": "O 68%, F 31%"}, {"frequency_cm-1": 248, "symmetry": "B2", "relative_intensity": null, "raman_active": true, "kinetic_energy": "Ga 97%"}, {"frequency_cm-1": 252, "symmetry": "E (⊥ c)", "relative_intensity": 69, "raman_active": true, "kinetic_energy": "Ga 70%, F 25%"}, {"frequency_cm-1": 269, "symmetry": "E (⊥ c)", "relative_intensity": 54, "raman_active": true, "kinetic_energy": "O 55%, Ga 24%, F 21%"}, {"frequency_cm-1": 315, "symmetry": "E (⊥ c)", "relative_intensity": 10, "raman_active": true, "kinetic_energy": "F 71%, O 23%", "motion": "stretches Ga–F"}, {"frequency_cm-1": 326, "symmetry": "A2 (∥ c)", "relative_intensity": 57, "raman_active": false, "kinetic_energy": "O 46%, F 41%", "motion": "stretches Ga–F"}, {"frequency_cm-1": 364, "symmetry": "E (⊥ c)", "relative_intensity": 0, "raman_active": true, "kinetic_energy": "Ga 92%"}, {"frequency_cm-1": 365, "symmetry": "B1", "relative_intensity": null, "raman_active": true, "kinetic_energy": "F 86%", "motion": "stretches Ga–F"}, {"frequency_cm-1": 367, "symmetry": "A2 (∥ c)", "relative_intensity": 36, "raman_active": false, "kinetic_energy": "F 48%, O 44%", "motion": "stretches Ga–F"}, {"frequency_cm-1": 379, "symmetry": "B2", "relative_intensity": null, "raman_active": true, "kinetic_energy": "F 93%", "motion": "stretches Ga–F"}, {"frequency_cm-1": 381, "symmetry": "A1", "relative_intensity": null, "raman_active": true, "kinetic_energy": "F 95%", "motion": "stretches Ga–F"}, {"frequency_cm-1": 451, "symmetry": "E (⊥ c)", "relative_intensity": 36, "raman_active": true, "kinetic_energy": "F 67%, Ga 25%", "motion": "stretches Ga–F"}, {"frequency_cm-1": 615, "symmetry": "A2 (∥ c)", "relative_intensity": 80, "raman_active": false, "kinetic_energy": "O 82%", "motion": "stretches Ga–O"}, {"frequency_cm-1": 622, "symmetry": "E (⊥ c)", "relative_intensity": 30, "raman_active": true, "kinetic_energy": "O 86%", "motion": "stretches Ga–O"}, {"frequency_cm-1": 641, "symmetry": "B1", "relative_intensity": null, "raman_active": true, "kinetic_energy": "O 87%", "motion": "stretches Ga–O"}, {"frequency_cm-1": 706, "symmetry": "A1", "relative_intensity": null, "raman_active": true, "kinetic_energy": "O 91%", "motion": "stretches Ga–O"}, {"frequency_cm-1": 757, "symmetry": "E (⊥ c)", "relative_intensity": 100, "raman_active": true, "kinetic_energy": "O 90%", "motion": "stretches Ga–O"}, {"frequency_cm-1": 785, "symmetry": "B2", "relative_intensity": null, "raman_active": true, "kinetic_energy": "O 91%", "motion": "stretches Ga–O"}]}, "structure": {"cell": {"a": 4.886, "c": 5.604}, "sites": [["Ga", "4a", 0.0648, 0.0648, 0], ["O", "4a", 0.3328, 0.3328, 0], ["F", "4a", 0.6895, 0.6895, 0]], "relaxed_in": "r²SCAN", "starting_structure": "a calculated one, made by putting other elements into a structure from the Materials Project or the Crystallography Open Database and relaxing it with the learned potential PET-OMat"}, "ground_state": {"method": "r²SCAN", "program": "dft", "energy_above_hull_meV_per_atom": 14, "magnetic_order": "none"}, "notes_on_the_results": {"notes": ["The Born charges, as means over directions and each element's atoms, are 3.02 for Ga, −1.77 for O and −1.25 for F. A line's dipole needn't follow from the mean Born charges, since their principal values run from −2.23 to −1.18 for O and from −1.52 to −0.74 for F."]}, "run_times": {"this_property": ["r²SCAN DFPT Γ-point phonons, permittivity and Born charges with their ground state (12 atoms, 64 k-points, further k-points of its own for the field's response): 13 s on 16 vCPUs (AMD EPYC)."]}}